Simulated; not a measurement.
{"series": "Crystals of M(C14H24N)(C7H7) (C14H24N is Cc1c(C(C)(C)C)[n-]c(C(C)(C)C)c1C; C7H7 is C1=CC=C[CH-]C=C1)", "what_changes": "the metal M, or the crystal's form", "about": "These values are gathered from the members' own records, and the series may have further members that aren't given here. A pair of members is compared in the methods that have both. The methods disagree on it if two put it in opposite orders, each by more than any stated margin, and it's otherwise too close to tell if one is within that margin. Signs are counted likewise. A percentage is null where the mean size is within the margin. Agreement between methods doesn't show that they're right.", "quantities": [{"quantity": "the static energy of sublimation, in kJ/mol", "methods_and_checks": ["Plane-wave PAW DFT in VASP 6.6.1, at 520 eV, without spin–orbit coupling. rev-vdW-DF2 relaxed the crystal, with its cell and in its starting symmetry unless a mode at Γ proved clearly unstable, and the free molecule. r²SCAN-D4, r²SCAN+rVV10 and, in all but the dearest crystals, PBE0-D4 are single points on those structures. The compound is taken to stay this crystal and to evaporate whole: melting, other crystal forms, the loss of a ligand and decomposition weren't calculated, so a value doesn't show that it can be sublimed. In a check against measurements, rev-vdW-DF2 met our marks for enthalpies and temperatures, but missed our mark for changes between like compounds. They're mostly halides, carbonyls, cyclopentadienyls and β-diketonates, with no amide or alkoxide. Some vibrations, single points and gases' shapes were redone after its first scores. On 69 measured crystals the enthalpy's mean error was 13% in rev-vdW-DF2, 13% in r²SCAN-D4, 19% in r²SCAN+rVV10 and 11% in PBE0-D4, with biases of +8%, +3%, +17% and +3%. Part of that is the measurements', as two of one compound differ by 13% on average, in the 39 that have several. In rev-vdW-DF2 the change between 92 like pairs was off by 14 kJ/mol (81% of its mean size), with the right sign in 40 of the 53 changes of 10 kJ/mol or more. On 29, the kelvins at which a measured pressure is reached were off by 8%, 12%, 8% and 12%, in that order of methods, and the pressures by a mean 1.0, 1.6, 1.0 and 1.7 powers of ten. For the 16 metal-organics, hypothetical packings included, log10 of the calculated pressure over the measured one averaged +1.2, +1.9, +0.1 and +2.4, and 9 M(acac)3's entropies of sublimation were 12 to 20% too high, which r²SCAN+rVV10's high enthalpies offset. Hypothetical packings were off by 24% in 25 enthalpies and 15% in 6 temperatures, in rev-vdW-DF2. The worst temperature, ZrBr4's, was off by -44%."], "members": [{"member": "Ti(C14H24N)(C7H7) in P2_12_12_1, hypothetical, packed as its analogue in COD 7022360", "rev-vdW-DF2": 125.2, "r²SCAN-D4": 107.7, "r²SCAN+rVV10": 129.4, "PBE0-D4": 99.9}, {"member": "Zr(C14H24N)(C7H7) in P2_12_12_1, COD 7022360", "rev-vdW-DF2": 128.2, "r²SCAN-D4": 109.4, "r²SCAN+rVV10": 132.1, "PBE0-D4": 102.5}, {"member": "Hf(C14H24N)(C7H7) in P2_12_12_1, hypothetical, packed as its analogue in COD 7022360", "rev-vdW-DF2": 129.3, "r²SCAN-D4": 110.2, "r²SCAN+rVV10": 133.4, "PBE0-D4": 103.4}], "agreement": {"margin": 2.0, "all methods": {"on_each_member's_sign": {"agree": 3, "disagree": 0}, "on_each_pair's_order": {"agree": 1, "disagree": 0, "too_close_to_tell": 2}}, "r²SCAN-D4 against rev-vdW-DF2": {"on_each_member's_sign": {"agree": 3, "disagree": 0}, "on_each_pair's_order": {"agree": 1, "disagree": 0, "too_close_to_tell": 2}, "mean_difference": -18.5, "mean_absolute_difference_as_percent_of_the_mean_size": 14.5, "mean_absolute_difference_in_changes_between_members_as_percent_of_their_mean_size": 39.0}, "r²SCAN+rVV10 against rev-vdW-DF2": {"on_each_member's_sign": {"agree": 3, "disagree": 0}, "on_each_pair's_order": {"agree": 2, "disagree": 0, "too_close_to_tell": 1}, "mean_difference": 4.07, "mean_absolute_difference_as_percent_of_the_mean_size": 3.2, "mean_absolute_difference_in_changes_between_members_as_percent_of_their_mean_size": 7.3}, "PBE0-D4 against rev-vdW-DF2": {"on_each_member's_sign": {"agree": 3, "disagree": 0}, "on_each_pair's_order": {"agree": 2, "disagree": 0, "too_close_to_tell": 1}, "mean_difference": -25.6, "mean_absolute_difference_as_percent_of_the_mean_size": 20.1, "mean_absolute_difference_in_changes_between_members_as_percent_of_their_mean_size": 14.6}}}]}